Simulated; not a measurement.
{"formula": "V2O5", "space_group": "P2_1/m", "property": "quasiparticle band gap", "method": {"name": "G₀W₀ from r²SCAN with the DFT code's correction for the incomplete basis, without phonons or spin–orbit coupling", "program": "The DFT code, with the basis correction from", "known_error": "In our tests on 28 compounds of Ti, V or Cr, G₀W₀ from r²SCAN with the basis correction and the self-energy's diagonal alone missed 9 measured band gaps by 0.3 eV on average (by 6% in the median) and by 0.9 at worst, and was too wide in 7 and too narrow in 2. It lay from 0.27 eV below to 2.61 eV above the 19 measured optical gaps, which excitons can lower, and differed from them by 32% in the median. Spin–orbit coupling was included in 24 of those tests."}, "notes": ["Coordinates of k are in the reciprocal axes of the conventional cell.", "The remaining notes are on the crystal's structure and ground state.", "The measured crystal that matches it was made under high pressure, and may be only metastable at normal pressure.", "A real form can lie above another if it is made at high pressure or temperature. DFT can also misrank two forms, as r²SCAN puts rutile above anatase, and hcp Co above bcc."], "caution": "The crystal's structure or ground state is in some doubt; see the notes after the results.", "structure": {"cell": {"a": 6.261, "b": 3.537, "c": 7.043, "beta": 90.46}, "sites": [["V", "2e", 0.1953, 0.25, 0.4002], ["V", "2e", 0.742, 0.25, 0.2181], ["O", "2e", 0.0369, 0.25, 0.1983], ["O", "2e", 0.261, 0.25, 0.6958], ["O", "2e", 0.4397, 0.25, 0.3242], ["O", "2e", 0.6765, 0.25, 0.0038], ["O", "2e", 0.8542, 0.25, 0.5325]], "relaxed_in": "r²SCAN+rVV10", "starting_structure": "a measured one from the Crystallography Open Database"}, "values": {"band_gap_eV": 2.62, "gap_type": "indirect", "valence_top_at": "zone-boundary point k = (0.5, 0.5, −0.5)", "conduction_bottom_at": "zone-boundary point k = (0, 0, 0.5)", "least_direct_gap_eV": 2.88, "least_direct_gap_at": "near k = (0.1, 0, 0.1)", "numerical_error_eV": 0.25, "quasiparticle_weight_at_valence_top": 0.71, "quasiparticle_weight_at_conduction_bottom": 0.71, "gap_between_the_same_states_in_r²SCAN_eV": 1.8, "gap_between_the_same_states_with_bare_exchange_eV": 13.8}, "measured": ["Measured on V2O5 (orthorhombic, Pmmn): band gap 2.24 eV (semiconducting state, below transition temperature).", "Measured on V2O5 (Pmmn): band gap 2.3 eV.", "Measured on V2O5 (orthorhombic, Pmmn): optical gap 2.2 eV (single crystal, optical absorption edge).", "Measured on V2O5 (Pmmn): smallest direct gap 2.3 eV (powder, diffuse reflectance)."], "ground_state": {"method": "r²SCAN+rVV10", "program": "dft", "energy_above_hull_meV_per_atom": 16, "band_gap_eV": 1.8, "magnetic_order": "none"}, "notes_on_the_results": {"notes": ["G₀W₀ starts from r²SCAN without rVV10, whose gap on this structure is 1.80 eV.", "On 32 k-points, with the screening and the empty bands cut off at 100 eV, G₀W₀'s gap is an unconverged 2.88 eV between the final edge states. Extrapolating the mesh, from 16 and 32 points, changes that by −0.02 eV. The DFT code's own correction for the incomplete basis, taken from two further runs on that finer mesh, one without it and one with it and with the program's own choice of bands and screening cutoff, changes it by −0.24 eV. The numerical error is about ±0.25 eV, mostly from the basis. The basis's share of that error isn't measured for this crystal, but is taken as 40% of the correction, and at least 0.25 eV.", "The compact d levels of V converge very slowly with the basis in GW, so where they form a band edge, the gap rests on the DFT code's correction for that basis, and may be off by a few tenths of an eV. Its accuracy isn't established for V, where the error may be larger.", "As is usual, this G₀W₀ takes only the self-energy's diagonal, and linearises the quasiparticle equation. The weights Z are from the runs without the basis correction.", "The DFT code gives the quasiparticle levels and their correction for the basis, and our own scripts extrapolate them in k-points and interpolate them onto a denser mesh of k-points.", "The remaining notes are on the crystal's structure and ground state.", "The crystal lies 16 meV per atom above another structure of this formula, one from our own calculations in space group P4/n."]}, "run_times": {"this_property": ["G₀W₀@r²SCAN quasiparticle energies with their ground state, 2 runs (14 atoms, 410 bands, 100 eV screening cutoff): 16 s (16 k-points) and 31 s (32 k-points) on 4 vCPUs.", "r²SCAN+rVV10 single point with band energies (14 atoms, 60 k-points, bands at 9 k-points): 6 s on 4 vCPUs (AMD EPYC).", "G₀W₀@r²SCAN quasiparticle energies without the basis correction, with their ground state (14 atoms, 32 k-points, 410 bands, 100 eV screening cutoff): 33 s on 4 vCPUs (Intel Xeon).", "G₀W₀@r²SCAN quasiparticle energies with the basis correction, with their ground state (14 atoms, 32 k-points, 277 bands, 101 eV screening cutoff): 35 s on 4 vCPUs (Intel Xeon).", "Together these used 8.1 vCPU-minutes."]}}